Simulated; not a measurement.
{"formula": "K2PdBrCl3", "space_group": "Amm2", "property": "lattice thermal conductivity", "of": {"temperature_K": 300}, "method": {"name": "the phonons' Boltzmann equation with three-phonon, four-phonon and isotope scattering, and wave-like tunnelling between branches, on forces from r²SCAN+rVV10", "program": "The DFT code, phono3py 4.13 and FourPhonon 1.3, with our own scripts for the force constants", "known_error": "In our test of r²SCAN near 300 K on 7 crystals with such strongly damped phonons, it was typically a factor of 1.4 from the measured value, and mostly too low."}, "notes": ["Br and Cl are ordered here on sites with like surroundings, over which a real sample may mix them at random. The conductivity is the ordered model's. Scattering by disorder is left out, so the disordered alloy's may be several times lower, above all where it mixes unlike masses.", "The conductivity is a mean over directions, for the perfect lattice as it is at 0 K, whether or not that survives to this temperature.", "The force constants were fitted to the forces in 206 randomly displaced supercells, with Born charges found by perturbation theory with r²SCAN.", "The strongest bonds set the cubic forces' share, which says little of a loosely held atom.", "The carriers' medians are weighted by the heat that each mode carries, and that of the free path needn't be the product of the other two. These medians follow whichever modes still carry the heat, so more scattering can raise them.", "Branches are counted from the lowest at each wavevector.", "The phonons' mesh has 1,666 wavevectors, and a listed mode's share of the heat is that of all its equivalent wavevectors together. The modes nearest Γ also stand for the longer waves that the mesh misses, so their shares, and those of the lowest frequencies, depend on the mesh.", "Tunnelling between branches is in the conductivity, and is left out of the shares of the heat and of the medians.", "An element's sites are numbered in the order in which the structure lists them.", "Wavevectors q are in the reciprocal axes of the conventional cell.", "The remaining notes are on the crystal's structure and ground state.", "In our tests on compounds of Rh, Ir, Pd, Pt or Au with oxygen or a halogen, the gap in r²SCAN+rVV10 was typically 30 to 50% narrower than HSE06's, which may itself be too wide."], "caution": "Some of these results are doubtful; see the notes after them.", "structure": {"cell": {"a": 4.062, "b": 10.299, "c": 9.721}, "sites": [["K", "4d", 0, 0.2394, 0], ["Pd", "2b", 0.5, 0, 0.2517], ["Br", "2b", 0.5, 0, 0.5024], ["Cl", "2b", 0.5, 0, 0.0113], ["Cl", "4e", 0.5, 0.2249, 0.2514]], "relaxed_in": "r²SCAN+rVV10", "starting_structure": "a calculated one from the Materials Project"}, "values": {"conductivity_W_per_m_K": 0.77, "conductivity_by_axis_W_per_m_K": {"a": 0.69, "b": 0.85, "c": 0.78}, "isotopically_pure_conductivity_W_per_m_K": 0.78, "conductivity_in_100_nm_grains_W_per_m_K": 0.65, "conductivity_by_axis_within_one_100_nm_grain_W_per_m_K": {"a": 0.57, "b": 0.71, "c": 0.66}, "frequency_below_which_heat_is_carried_in_100_nm_grains_cm-1": {"50%": 37, "90%": 104}, "percent_of_heat_by_the_lowest_three_branches_in_100_nm_grains": 77, "lattice_thermal_diffusivity_mm2_per_s": 0.57, "isochoric_heat_capacity_MJ_per_m3_K": 1.36, "heat_carriers": {"median_free_path_nm": 10, "median_speed_km_per_s": 1.7, "median_lifetime_ps": 5.6, "percent_of_heat_capacity_that_carries_half_the_heat": 1.1}, "frequency_below_which_heat_is_carried_cm-1": {"50%": 32, "90%": 94}, "percent_of_heat_by_frequency_cm-1": {"0 to 20": 28, "20 to 40": 36, "40 to 60": 19, "60 to 80": 6, "80 to 100": 3, "100 to 120": 3, "120 to 140": 3, "over 140": 3}, "percent_of_heat_by_branch": {"1": 21, "2": 31, "3": 28, "4": 3, "5": 4, "6": 2, "7 to 21": 10}, "modes_that_carry_the_most_heat": [{"branch": 3, "at": "q = (1/17, 0, 0)", "equivalent_wavevectors": 2, "frequency_cm-1": 15, "speed_km_per_s": 3.0, "lifetime_ps": 54, "percent_of_heat": 3.3}, {"branch": 3, "at": "q = (0, 1/7, 1/7)", "equivalent_wavevectors": 4, "frequency_cm-1": 23, "speed_km_per_s": 3.3, "lifetime_ps": 20, "percent_of_heat": 2.6}, {"branch": 2, "at": "q = (0, 0, 1/7)", "equivalent_wavevectors": 2, "frequency_cm-1": 11, "speed_km_per_s": 2.2, "lifetime_ps": 66, "percent_of_heat": 2.2}, {"branch": 3, "at": "q = (0, 1/7, 0)", "equivalent_wavevectors": 2, "frequency_cm-1": 15, "speed_km_per_s": 3.2, "lifetime_ps": 32, "percent_of_heat": 2.2}, {"branch": 2, "at": "q = (0, 1/7, 0)", "equivalent_wavevectors": 2, "frequency_cm-1": 10, "speed_km_per_s": 2.1, "lifetime_ps": 67, "percent_of_heat": 2.1}, {"branch": 3, "at": "q = (0, 0, 1/7)", "equivalent_wavevectors": 2, "frequency_cm-1": 14, "speed_km_per_s": 2.8, "lifetime_ps": 33, "percent_of_heat": 1.9}, {"branch": 2, "at": "q = (1/17, 1/7, 1/7)", "equivalent_wavevectors": 8, "frequency_cm-1": 16, "speed_km_per_s": 1.8, "lifetime_ps": 25, "percent_of_heat": 1.8}, {"branch": 1, "at": "q = (1/17, 1/7, 0)", "equivalent_wavevectors": 4, "frequency_cm-1": 12, "speed_km_per_s": 1.9, "lifetime_ps": 42, "percent_of_heat": 1.7}], "heat_capacity_weighted_anharmonic_linewidth_percent_of_frequency": 5.8, "cubic_forces_at_classical_thermal_displacements_percent_of_harmonic": 23, "four_phonon_percent_of_heat_carrying_phonons_scattering": 12, "tunnelling_percent_of_conductivity": 16}, "ground_state": {"method": "r²SCAN+rVV10", "program": "dft", "energy_above_hull_meV_per_atom": 1, "magnetic_order": "none"}, "notes_on_the_results": {"notes": ["The conductivity would be 12% higher without four-phonon scattering, and unchanged in the relaxation-time approximation.", "Our own correction for the longest sound waves, which phono3py's mesh samples poorly, gives 9% of the conductivity.", "The grains' walls are taken to scatter every phonon. The conductivity in grains includes 0.13 W/(m K) of tunnelling, which was calculated again with the walls' scattering added to the modes' widths. The values by axis within one grain include tunnelling.", "Tunnelling isn't calculated again for the mean values without four-phonon scattering and with one isotope of each element, but is held at 0.13 W/(m K).", "By the fitted force constants, the lowest optical mode at Γ is 60 cm⁻¹, moving the atoms mostly along a, with 72% of its kinetic energy on Br and 23% on Cl (17% on Cl1); and the lowest mode of the waves that double the cell, at q = (0, 1/2, 1/2), is 31 cm⁻¹, with 37% of its kinetic energy on Pd, 30% on Cl (20% on Cl2 and 10% on Cl1) and 24% on Br. Under 40 cm⁻¹ the fit can be off by tens of cm⁻¹, and can hide a weak instability. A mode can be low because its atoms are heavy, so these shares needn't show which atom is held most loosely.", "At 300 K its phonons are strongly damped. Heat then also shifts their frequencies, which is left out, and can change the value by a third or more.", "A separate calculation of its harmonic spectrum, by frozen waves, found no imaginary mode at its own wavevectors."]}, "run_times": {"this_property": ["Drawing of randomly displaced supercells: 1 s on 4 vCPUs (AMD EPYC).", "r²SCAN+rVV10 single point, 154 runs: from 4 s (28 atoms, 2×2×2 k-mesh) to 20 s (35 atoms, 8 k-points) on 16 vCPUs, summing to 23 min.", "r²SCAN+rVV10 single point, 56 runs: from 16 s (21 atoms, 2×2×2 k-mesh) to 38 s (21 atoms, 12 k-points) on 4 vCPUs (Intel Xeon), summing to 23 min.", "r²SCAN DFPT permittivity and Born charges with their ground state (7 atoms, 72 k-points, further k-points of its own for the field's response): 7 s on 16 vCPUs (AMD EPYC).", "phono3py and FourPhonon, phonon Boltzmann transport with three-phonon scattering and randomly sampled four-phonon processes, after a fit of force constants to given forces (7 atoms, 1,666 three-phonon q-points): 6.3 min on 16 vCPUs (AMD EPYC).", "Together these used 9.5 vCPU-hours."]}}